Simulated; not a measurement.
{"formula": "ScGa7N8", "space_group": "Cm", "property": "band gap's change with temperature", "method": {"name": "the non-adiabatic theory of Allen, Heine and Cardona, with r²SCAN's electrons and harmonic phonons from displaced atoms in a supercell, and a learned potential's thermal expansion", "program": "VASP 6.6.1, with our DFT code for the Born charges, the electronic permittivity and the expansion's effect on the gap; UPET 0.3.1 for the learned potentials; phonopy 4.13.0 to test the phonons; and our own scripts for the force constants, the longest polar waves, Fröhlich's estimate and the expansion", "known_error": "In our tests on tetrahedral group IV, III–V and II–VI semiconductors, 12 slopes near 300 K were typically 12% off measurement, mostly too gentle, and 15 zero-point shifts 40% off (most against the values in Miglio et al., arXiv:2011.12765), mostly too large in size, but other crystals may err far more: in LiH the method missed nearly all of the gap's measured fall from 0 to 300 K."}, "notes": ["Each shift, and each change of the cell, is from the static crystal, whose atoms are at rest. A band edge's shift is positive upward in energy. The edges' wave vectors are the ground state's, and a real or warm crystal may order its valleys otherwise. Excitons, spin–orbit coupling and the phonons' anharmonicity are left out.", "The thermal expansion is by the quasi-harmonic approximation to first order, in the learned potential PET-OMAD, on a structure that the potential relaxed and DFT didn't. Its strains are put on the cell that is given, and DFT gives their effect on the gap.", "Such potentials' expansions are typically 10 to 20% off measurement, and sometimes far more, and they often err on which axis expands more.", "The phonons were calculated in one supercell, of 64 atoms and with one wave vector for its electrons, and interpolated to a mesh of 12×12×12, with a correction for longer polar waves.", "A broadening of the levels by 20 meV leaves the polar phonons' part of the slope unsure by about 20%, and usually too steep.", "The interpolation has the atoms' dipoles but not their quadrupoles, which overstates the piezoelectric coupling to sound, and can steepen the gap's fall by a few hundredths of a meV/K.", "Fröhlich's binding, αħω, is what the field of the polar phonons alone would give a carrier at its band edge, and is only for comparison. Its mass is the square of the mean of √m over directions and over the edge's bands, a polar phonon's energy from the edge.", "The gap at 300 K is the ground state's gap plus the shift, so it has that gap's error.", "The remaining notes are on the crystal's structure and ground state.", "The gap in r²SCAN is typically 20 to 30% too narrow, by our tests."], "values": {"slope_at_300_K_meV_per_K": -0.44, "zero_point_shift_meV": -264, "shift_at_300_K_meV": -334, "change_from_0_to_300_K_meV": -70, "band_gap_at_300_K_in_r²SCAN_eV": 2.24, "by_vibrations_at_a_fixed_lattice": {"slope_at_300_K_meV_per_K": -0.35, "zero_point_shift_meV": -211, "shift_at_300_K_meV": -270}, "by_thermal_expansion": {"slope_at_300_K_meV_per_K": -0.09, "zero_point_shift_meV": -53, "shift_at_300_K_meV": -64}, "valence_edge_at_a_fixed_lattice": {"slope_at_300_K_meV_per_K": 0.18, "zero_point_shift_meV": 122, "shift_at_300_K_meV": 153}, "conduction_edge_at_a_fixed_lattice": {"slope_at_300_K_meV_per_K": -0.17, "zero_point_shift_meV": -88, "shift_at_300_K_meV": -117}, "frohlich_coupling": {"hole": 1.3, "electron": 0.46}, "frohlich_binding_meV": {"hole": 119, "electron": 41}, "frohlich_mass_m_e": {"hole": 1.7, "electron": 0.21}, "mean_electronic_permittivity": 5.6, "mean_static_permittivity": 10.3, "mean_polar_phonon_meV": 91, "mean_phonon_meV": 52, "rms_displacement_along_one_axis_pm": {"N": {"0 K": 4.9, "300 K": 6.4}, "Sc": {"0 K": 4.0, "300 K": 6.3}, "Ga": {"0 K": 3.5, "300 K": 5.9}}, "volume_change_in_a_learned_potential_percent": {"0 K": 0.76, "300 K": 0.93}, "axes_change_at_300_K_in_a_learned_potential_percent": {"a": 0.31, "b": 0.3, "c": 0.32}}, "structure": {"cell": {"a": 10.434, "b": 6.445, "c": 7.64, "beta": 133}, "sites": [["Sc", "2a", 0, 0, 0], ["Ga", "2a", 0.0884, 0, 0.6671], ["Ga", "2a", 0.504, 0, 0.0043], ["Ga", "2a", 0.5812, 0, 0.6645], ["Ga", "4b", 0.2518, 0.2526, 0.5012], ["Ga", "4b", 0.338, 0.248, 0.1709], ["N", "2a", 0.1984, 0, 0.9997], ["N", "2a", 0.2771, 0, 0.6679], ["N", "2a", 0.6937, 0, 0.0023], ["N", "2a", 0.7623, 0, 0.6538], ["N", "4b", 0.027, 0.2599, 0.1763], ["N", "4b", 0.4406, 0.2518, 0.5021]], "relaxed_in": "r²SCAN", "starting_structure": "an ordered model of a disordered alloy, made by putting other elements into a structure from the Materials Project or the Crystallography Open Database and relaxing it with the learned potential PET-OMat"}, "ground_state": {"method": "r²SCAN", "program": "our DFT code", "energy_above_hull_meV_per_atom": 71, "band_gap_eV": 2.57, "magnetic_order": "none"}, "notes_on_the_results": {"notes": ["A second learned potential, PET-MAD, gives its own expansion, likewise of a structure that it relaxed, which moves the gap by −50 meV at 0 K and −61 meV at 300 K, with a slope of −0.085 meV/K.", "Halving that mesh moves the shifts at 0 and 300 K by 17 and 14 meV, and the slope by 0.01 meV/K.", "In VASP's runs for the vibrations, the gap between the wave vectors of the ground state's edges is 2.56 eV before any shift."]}, "run_times": {"this_property": ["Our DFT code, r²SCAN single point, 7 runs (16 atoms): from 15 s (96 k-points) to 30 s (192 k-points) on 4 vCPUs (AMD EPYC), summing to 3.1 min.", "Our DFT code, r²SCAN single point (16 atoms, 192 k-points): 8 s on 16 vCPUs (AMD EPYC).", "Our DFT code, r²SCAN DFPT permittivity and Born charges with their ground state (16 atoms, 96 k-points, further k-points of its own for the field's response): 75 s on 4 vCPUs (AMD EPYC 9R45).", "The learned potential PET-OMAD, relaxation, and quasi-harmonic phonons in supercells (16-atom unit cell): 58 s on 16 vCPUs (Intel Xeon).", "Our DFT code, r²SCAN single point with band energies, 7 runs (16 atoms, 45 k-points, bands at 59 k-points): 19 to 24 s each on 4 vCPUs (AMD EPYC), summing to 2.6 min.", "The learned potential PET-MAD, relaxation, and quasi-harmonic phonons in supercells (16-atom unit cell): 80 s on 16 vCPUs (Intel Xeon)."]}}